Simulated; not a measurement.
{"formula": "TmNi2Al3", "space_group": "P6/mmm", "property": "surface energy and work function", "of": {"face": "(1 1 -2 0)", "terminations": ["half a plane of Al, with Al at 0.47 Å beneath it as cut", "half a plane of Al, with Tm3Ni2Al at 1.32 Å beneath it as cut"]}, "method": {"name": "r²SCAN on a slab", "program": "our DFT code", "known_error": "In our r²SCAN tests, work functions were 0.2 eV too low on average and up to 0.7 (37 faces of 16 crystals), and five elements' mean surface energies within 21% of measurement; compounds' are untested."}, "notes": ["The slab has no spin, so any moment that Ni would take up at the face is left out.", "The surface stress is rough: in our test on one face of a metal, it went from 0.8 to 1.9 N/m with the mesh and the thickness.", "The cut leaves half of one plane on each side, and a face that ends in a whole plane can have very different values.", "The slab's two sides differ, so its energy and stress are their means, and any pair of numbers is in the order of the terminations.", "The slab is bare and stoichiometric. A learned potential (PET-OMat) chose its cut and starting positions, from which r²SCAN relaxed it, with its middle held. A reconstruction may have been missed, and no other thickness was tried.", "The remaining notes are on the crystal's structure and ground state.", "Tm is calculated as trivalent, with its 4f electrons held in the core, so their moment and levels are left out. Its PAW file is pslibrary's, regenerated with an added f projector that was set by agreement with VASP."], "values": {"mean_surface_energy_J_per_m2": 1.82, "work_function_eV": [4.47, 4.03], "mean_tensile_surface_stress_averaged_over_directions_N_per_m": 1.7, "outer_atoms_move_out_from_slab_middle_A": [{"Al": -0.14}, {"Al": -0.11}]}, "structure": {"cell": {"a": 8.892, "c": 4.037}, "sites": [["Tm", "1a", 0, 0, 0], ["Tm", "2d", "1/3", "2/3", 0.5], ["Ni", "6l", 0.1807, 0.3614, 0], ["Al", "3f", 0.5, 0, 0], ["Al", "6k", 0.2981, 0, 0.5]], "relaxed_in": "r²SCAN", "starting_structure": "a calculated one from the Materials Project", "slab": {"atoms": 108, "thickness_A": 13.3, "surface_cell": {"a": 8.07, "b": 15.4, "gamma": 90.0}}}, "ground_state": {"method": "r²SCAN", "program": "our DFT code", "energy_above_hull_meV_per_atom": 0, "magnetic_order_without_4f_moments": "none"}, "notes_on_the_results": {"notes": ["The cut breaks 22.5 Tm–Al (3.13 to 3.33 Å), 12.9 Ni–Al (2.46 to 2.47 Å), 9.7 Al–Al (2.65 to 2.70 Å), 9.7 Tm–Ni (2.78 to 3.10 Å) and 3.2 Ni–Ni (2.78 Å) bonds per nm², for the two new faces together.", "Another cut of this face gives 1.82 J/m², as the mean of its two sides."]}, "run_times": {"this_property": ["The learned potential PET-OMat, first guess at the structure, which DFT may not use (18 atoms): 8 s on 4 vCPUs (AMD EPYC).", "The learned potential PET-OMat, screening and relaxations of candidate slabs, 4 runs (at most 112 atoms): from 37 s (1 face) to 4.4 min (9 faces) on 16 vCPUs, summing to 8.2 min.", "Our DFT code, r²SCAN relaxation in a fixed cell, 5 runs (cell with vacuum): from 33 s (54 atoms, 25 k-points, 4 steps) to 3.3 min (108 atoms, 15 k-points, 6 steps) on 16 vCPUs (AMD EPYC), summing to 7.1 min.", "Our DFT code, r²SCAN single point, 10 runs: from 13 s (18 atoms, 833 k-points) to 2.9 min (108 atoms, 28 k-points, cell with vacuum) on 16 vCPUs, summing to 12 min.", "Together these used 7.2 vCPU-hours.", "These runs were for 5 cuts of its faces together."]}}